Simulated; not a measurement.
{"title": "S in place of C, by its depth in diamond(001)-2×1", "sort": "surface segregation", "process": "epitaxy on diamond from the vapour, or its doping, pretreatment or contamination", "equation": "S (deep) + C (shallow) → S (shallow) + C (deep)", "surface": "diamond(001)-2×1: rows of dimers, eight to a cell. It is clean.", "series": [{"series": "surface segregation, as the crystal changes (dopant: S; face: (001)-2×1; cover: none)", "what_changes": "the crystal", "here": "diamond"}, {"series": "surface segregation, as the dopant changes (crystal: diamond; face: (001)-2×1; cover: none)", "what_changes": "the dopant", "here": "S"}, {"series": "surface segregation, as the cover changes (dopant: S; crystal: diamond; face: (001)-2×1)", "what_changes": "the cover", "here": "none"}], "method": {"slab": "The slab has 14 atomic layers, and was built at the bulk's r²SCAN+rVV10 lattice constants. Its lowest two layers are held, as is the underside's ending of H on dimers. The top's reconstruction and cover were chosen, and weren't tested against others. The dopant was relaxed from the lattice's sites, and from those with four neighbours in the lattice also with one bond stretched. No other form, such as an interstitial, was searched for. For this record DFT relaxed all but the 48 held atoms of the slab's 240 (C₂₂₃H₁₆S), in a periodic cell of 10.06 by 10.06 Å at 90° (1.01 nm²) that is 25 Å high.", "dft": "Plane-wave PAW DFT in our DFT code, with a cutoff of 510 eV (around which the plane waves fade out), a 2×2 mesh of k-points shifted from Γ by 0.5 and 0.5 of a step, Gaussian smearing of 0.02 eV and a dipole correction. Structures were converged on r²SCAN+rVV10's own forces, to 0.03 eV/Å unless a doubt says otherwise, by our optimiser, in which a learned potential only chooses the next point. Each energy is then a single point with a search for lower electronic states, magnetic ones included. The values in HSE06-D3(BJ), rev-vdW-DF2, RPBE and ωB97M-V are such single points on r²SCAN+rVV10's structures, and not those methods' own minima or saddles. RPBE has no dispersion term, so can put a state that dispersion binds, as it does a large adsorbed molecule, far too high.", "search": "Each slab was relaxed by DFT from the built lattice, with no search for rebuilt forms, so a lower form may exist."}, "known_errors": ["This sort of step missed our check against measurements. Against 6 measured segregation enthalpies on Si(001) and Ge(001), r²SCAN+rVV10 was off by 0.29 eV on average (53% of their mean size), and too low in 4. On the same structures the error was 0.30 eV (53%) in HSE06-D3(BJ), 0.26 eV (47%) in rev-vdW-DF2, 0.28 eV (51%) in RPBE. Of 9 differences over 0.3 eV between those cases, r²SCAN+rVV10 had the right sign in 8, and was off by 0.39 eV (72%) on average. The references are all one laboratory's, from growth that may not have reached equilibrium, and no compound was checked.", "On our structures, mostly of non-metals, VASP's single points repeated 133 of r²SCAN+rVV10's barriers to 0.008 eV on average (1% of their mean size), and 159 reaction energies to 0.012 eV (1%). A finer k-mesh moved such values by under 0.01 eV on average (under 1%), and by 0.17 eV at most.", "Segregation energies can depend more on the k-mesh than that average, where the dopant gives a carrier. A dopant can also give its carrier to the surface's own states, and its energy then needn't have levelled off by the deep reference's layer.", "Energies are electronic ones, extrapolated to no smearing, with no zero-point, thermal or entropy terms and no spin–orbit coupling. They hold for this slab and coverage, and the slab's size wasn't varied for this case."], "doubts": ["Some of these results are doubtful; see the notes after them."], "values": [{"quantity": "segregation energy to the top atomic layer"}, {"quantity": "segregation energy to the second atomic layer"}, {"quantity": "segregation energy to the third atomic layer (between the dimer rows)"}, {"quantity": "segregation energy to the third atomic layer (under a dimer row)"}, {"quantity": "segregation energy to the fourth atomic layer (between the dimer rows)"}, {"quantity": "segregation energy to the fourth atomic layer (under a dimer row)"}, {"quantity": "segregation energy to the sixth atomic layer"}], "notes": ["HSE06-D3(BJ)'s values are less sure, since the program warned of the state “S in the sixth atomic layer” and the state “S in the ninth atomic layer” (density in vacuum, gap may close).", "rev-vdW-DF2's values are less sure, since the program warned of the state “S in the third atomic layer (between the dimer rows)”, the state “S in the third atomic layer (under a dimer row)”, the state “S in the fourth atomic layer (between the dimer rows)”, the state “S in the fourth atomic layer (under a dimer row)”, the state “S in the sixth atomic layer” and the state “S in the ninth atomic layer” (unconfirmed state, changed order, density in vacuum).", "In rev-vdW-DF2 the atoms' moments differ much from r²SCAN+rVV10's in the state “S in the top atomic layer”, the state “S in the second atomic layer”, the state “S in the third atomic layer (under a dimer row)” and the state “S in the fourth atomic layer (under a dimer row)”.", "RPBE's values are less sure, since the program warned of the state “S in the third atomic layer (between the dimer rows)”, the state “S in the third atomic layer (under a dimer row)”, the state “S in the fourth atomic layer (between the dimer rows)”, the state “S in the fourth atomic layer (under a dimer row)”, the state “S in the sixth atomic layer” and the state “S in the ninth atomic layer” (unconfirmed state, density in vacuum).", "In RPBE the atoms' moments differ much from r²SCAN+rVV10's in the state “S in the top atomic layer”, the state “S in the second atomic layer”, the state “S in the third atomic layer (under a dimer row)” and the state “S in the fourth atomic layer (under a dimer row)”.", "In ωB97M-V the atoms' moments differ much from r²SCAN+rVV10's in the state “S in the top atomic layer” and the state “S in the second atomic layer”."], "states": {"about": "All of these are r²SCAN+rVV10's, unless a key names another method. An atom's number is its place in the cell, and a bonded neighbour is any atom within about 1.3 times the sum of the covalent radii, which at a saddle can be a mere contact. Atoms' moments are Hirshfeld's. A slab's gap and edges are those of the whole thin slab at its k-points, surface states and underside included, so they aren't the material's own. Those points omit Γ, so they can overstate even the slab's gap, and serve only to compare states. The dipole is the whole cell's, and is positive where its positive end is on top.", "each": [{"state": "S in the top atomic layer", "formula": "C₂₂₃H₁₆S", "forms_relaxed_by_dft": 1, "bonded_neighbours_Å": {"S6": "C26 1.83, C22 1.83, C7 1.87"}, "bader_charges_e": {"S6": 0.32}, "moments_muB": {"cell": 0.0, "C14": 0.32, "C15": -0.32, "C1": 0.27, "C4": -0.27}, "gap_eV": {"r²SCAN+rVV10": 1.2, "HSE06-D3(BJ)": 1.95}, "band_edges_from_the_vacuum_eV": {"r²SCAN+rVV10": {"highest_filled": -5.33, "lowest_empty": -4.13}, "HSE06-D3(BJ)": {"highest_filled": -5.73, "lowest_empty": -3.79}}, "dipole_e_Å": -1.43, "positions_Å": "S6 4.21 3.77 18.83; C7 6.05 3.77 18.53; C22 3.85 2.45 17.62; C26 3.85 5.09 17.62"}, {"state": "S in the second atomic layer", "formula": "C₂₂₃H₁₆S", "forms_relaxed_by_dft": 2, "bonded_neighbours_Å": {"S22": "C2 1.66, C6 1.66, C39 1.77, C38 1.80"}, "bader_charges_e": {"S22": 0.54}, "moments_muB": {"cell": 0.0, "C3": -0.54, "C7": 0.54, "C5": 0.28, "C1": -0.28}, "gap_eV": {"r²SCAN+rVV10": 1.22, "HSE06-D3(BJ)": 1.95}, "band_edges_from_the_vacuum_eV": {"r²SCAN+rVV10": {"highest_filled": -5.73, "lowest_empty": -4.5}, "HSE06-D3(BJ)": {"highest_filled": -6.15, "lowest_empty": -4.2}}, "dipole_e_Å": -1.68, "positions_Å": "C2 4.32 1.12 18.62; C6 4.32 3.91 18.62; S22 3.86 2.52 17.86; C38 2.40 2.52 16.80; C39 5.09 2.52 16.58"}, {"state": "S in the third atomic layer (between the dimer rows)", "formula": "C₂₂₃H₁₆S", "forms_relaxed_by_dft": 2, "bonded_neighbours_Å": {"S38": "C21 1.72, C22 1.72, C50 1.77, C54 1.77"}, "bader_charges_e": {"S38": 0.46}, "moments_muB": {"cell": 0.0, "C10": 0.22, "C14": 0.22, "C9": -0.22, "C13": -0.21}, "gap_eV": {"r²SCAN+rVV10": 0.54, "HSE06-D3(BJ)": 0.95}, "band_edges_from_the_vacuum_eV": {"r²SCAN+rVV10": {"highest_filled": -5.19, "lowest_empty": -4.65}, "HSE06-D3(BJ)": {"highest_filled": -5.28, "lowest_empty": -4.33}}, "dipole_e_Å": -1.97, "positions_Å": "C21 1.00 2.51 17.80; C22 4.03 2.52 17.80; S38 2.52 2.52 16.98; C50 2.52 1.16 15.85; C54 2.52 3.88 15.85"}, {"state": "S in the third atomic layer (under a dimer row)", "formula": "C₂₂₃H₁₆S", "forms_relaxed_by_dft": 2, "bonded_neighbours_Å": {"S39": "C51 1.69, C55 1.69, C22 1.77, C23 1.77"}, "bader_charges_e": {"S39": 0.55}, "moments_muB": {"cell": 2.0, "C3": 0.3, "C6": 0.3, "C12": 0.3, "C9": -0.3}, "gap_eV": {"r²SCAN+rVV10": 0.77, "HSE06-D3(BJ)": 1.34}, "band_edges_from_the_vacuum_eV": {"r²SCAN+rVV10": {"highest_filled": -5.25, "lowest_empty": -4.49}, "HSE06-D3(BJ)": {"highest_filled": -5.55, "lowest_empty": -4.21}}, "dipole_e_Å": -1.81, "positions_Å": "C22 3.74 2.52 17.88; C23 6.32 2.51 17.88; S39 5.03 2.52 16.67; C51 5.03 1.15 15.68; C55 5.03 3.88 15.68"}, {"state": "S in the fourth atomic layer (between the dimer rows)", "formula": "C₂₂₃H₁₆S", "forms_relaxed_by_dft": 2, "bonded_neighbours_Å": {"S54": "C38 1.72, C42 1.72, C69 1.78, C70 1.78"}, "bader_charges_e": {"S54": 0.42}, "moments_muB": {"cell": 0.0, "C7": -0.17, "C8": 0.16, "C13": 0.16, "C14": -0.16}, "gap_eV": {"r²SCAN+rVV10": 0.53, "HSE06-D3(BJ)": 0.71}, "band_edges_from_the_vacuum_eV": {"r²SCAN+rVV10": {"highest_filled": -5.07, "lowest_empty": -4.54}, "HSE06-D3(BJ)": {"highest_filled": -5.01, "lowest_empty": -4.3}}, "dipole_e_Å": -2.12, "positions_Å": "C38 2.52 2.37 17.01; C42 2.52 5.17 17.01; S54 2.52 3.77 16.01; C69 1.17 3.77 14.85; C70 3.86 3.77 14.85"}, {"state": "S in the fourth atomic layer (under a dimer row)", "formula": "C₂₂₃H₁₆S", "forms_relaxed_by_dft": 2, "bonded_neighbours_Å": {"S55": "C70 1.69, C71 1.69, C39 1.70, C43 1.71"}, "bader_charges_e": {"S55": 0.5}, "moments_muB": {"cell": 0.0, "C1": -0.3, "C4": 0.3, "C12": -0.3, "C9": 0.3}, "gap_eV": {"r²SCAN+rVV10": 0.39, "HSE06-D3(BJ)": 0.92}, "band_edges_from_the_vacuum_eV": {"r²SCAN+rVV10": {"highest_filled": -5.06, "lowest_empty": -4.68}, "HSE06-D3(BJ)": {"highest_filled": -5.34, "lowest_empty": -4.42}}, "dipole_e_Å": -2.11, "positions_Å": "C39 5.03 2.33 16.74; C43 5.03 5.22 16.74; S55 5.03 3.77 15.84; C70 3.64 3.77 14.87; C71 6.42 3.77 14.87"}, {"state": "S in the sixth atomic layer", "formula": "C₂₂₃H₁₆S", "forms_relaxed_by_dft": 2, "bonded_neighbours_Å": {"S86": "C102 1.68, C70 1.70, C66 1.70, C103 1.71"}, "bader_charges_e": {"S86": 0.51}, "moments_muB": {"cell": 1.69, "C14": 0.14, "C10": 0.14, "C4": 0.11, "C3": 0.11}, "gap_eV": {"r²SCAN+rVV10": 0.0, "HSE06-D3(BJ)": 0.0}, "dipole_e_Å": -2.1, "positions_Å": "C66 3.75 1.13 15.05; C70 3.75 3.90 15.05; S86 3.75 2.52 14.06; C102 2.40 2.52 13.06; C103 5.15 2.52 13.08"}, {"state": "S in the ninth atomic layer", "formula": "C₂₂₃H₁₆S", "forms_relaxed_by_dft": 2, "bonded_neighbours_Å": {"S134": "C150 1.67, C154 1.67, C118 1.67, C119 1.85"}, "bader_charges_e": {"S134": 0.53}, "moments_muB": {"cell": -2.0, "S134": -0.33, "C5": -0.25, "C13": -0.25, "C12": -0.24}, "gap_eV": {"r²SCAN+rVV10": 0.01, "HSE06-D3(BJ)": 0.0}, "dipole_e_Å": -1.81, "positions_Å": "C118 2.38 3.77 12.40; C119 5.16 3.77 12.38; S134 3.65 3.77 11.31; C150 3.77 2.37 10.40; C154 3.77 5.17 10.40"}]}, "notes_on_the_results": {"doubts": ["In at least one state a carrier lies partly on the slab's held underside, so the energies may differ from a thick crystal's.", "In the deep reference the dopant's carrier lies mostly on atoms of the surface. So that is no neutral dopant in the bulk, and each value depends on the reference's depth, through the two charges' attraction.", "The single point of the state “S in the second atomic layer” has a force of 0.12 eV/Å, where the run that made its structure had 0.03.", "The program warned of the electronic state or energy of the state “S in the second atomic layer” (unconfirmed state).", "The program warned of the electronic state or energy of the state “S in the third atomic layer (between the dimer rows)” (unconfirmed state).", "The program warned of the electronic state or energy of the state “S in the third atomic layer (under a dimer row)” (unconfirmed state).", "The program warned of the electronic state or energy of the state “S in the fourth atomic layer (between the dimer rows)” (unconfirmed state).", "The program warned of the electronic state or energy of the state “S in the fourth atomic layer (under a dimer row)” (unconfirmed state).", "The program warned of the electronic state or energy of the state “S in the sixth atomic layer” (density in vacuum, unconfirmed state).", "The program warned of the electronic state or energy of the state “S in the ninth atomic layer” (density in vacuum, unconfirmed state)."]}, "run_times": ["r²SCAN+rVV10 relaxation in our DFT code, with the learned potential PET-MAD choosing the steps, 30 runs (240 atoms): 132 to 3,867 s each on 16 vCPUs (AMD EPYC, Intel Xeon).", "r²SCAN+rVV10 single point in our DFT code, with a search for lower electronic states, 30 runs (240 atoms): 876 to 5,195 s each on 16 vCPUs (AMD EPYC, AMD EPYC 9755, Intel Xeon, Intel Xeon 6975P-C, Intel Xeon Platinum 8488C).", "rev-vdW-DF2 single point in our DFT code, with a search for lower electronic states, 8 runs (240 atoms): 376 to 2,753 s each on 16 vCPUs (Intel Xeon, Intel Xeon 6975P-C).", "RPBE single point in our DFT code, with a search for lower electronic states, 8 runs (240 atoms): 653 to 3,489 s each on 16 vCPUs (AMD EPYC, Intel Xeon).", "HSE06-D3(BJ) single point in our DFT code, with a search for lower electronic states, 5 runs (240 atoms): 40 to 136 s each on one H100.", "ωB97M-V single point in our DFT code, with a search for lower electronic states (240 atoms): 2,568 s on 32 vCPUs (Intel Xeon).", "ωB97M-V single point in our DFT code, with a search for lower electronic states (240 atoms): 87 s on one H100.", "HSE06-D3(BJ) single point in our DFT code, with a search for lower electronic states, 3 runs (240 atoms): 925 to 2,801 s each on 32 vCPUs (AMD EPYC, Intel Xeon)."]}